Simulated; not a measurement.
{"material": "amorphous Hf₄₆La₃₉Ta₁₅ oxide", "nominal_atomic_percent": {"Hf": 15.97, "La": 13.54, "O": 65.28, "Ta": 5.21}, "how_its_cells_were_made": "The learned potential PET-MAD-S 1.6 cooled 6 melts of about 99 atoms (starting temperature 4000 to 4500 K) at 88 to 99 K/ps, with its pressure corrected to DFT's, to 45% of their starting temperature, and then to 300 K in a few ps. VASP, in r²SCAN+rVV10 without spin, then relaxed each glass's atoms and volume at 0 K. Springs kept the hot anions from pairing. So fast a quench leaves more disorder than a real glass has, and the composition may really crystallise or unmix.", "cell": "Number 5 of 6. One cell's values scatter about the glass's.", "atoms_in_the_cell": {"Hf": 16, "La": 13, "O": 64, "Ta": 5}, "structure": {"method": "A learned potential's quench, last relaxed in r²SCAN+rVV10 by our DFT code.", "cubic_cell_side_angstrom": 11.04, "positions_angstrom": {"Hf": [[1.91, 4.85, 4.95], [3.0, 7.32, 8.49], [6.35, 3.9, 0.7], [4.74, 6.98, 5.36], [2.68, 3.46, 7.89], [3.24, 10.97, 8.53], [1.23, 1.46, 10.73], [3.23, 8.43, 2.97], [4.85, 3.29, 4.51], [7.46, 4.88, 5.83], [6.07, 2.33, 7.97], [9.89, 2.3, 1.27], [0.65, 0.92, 6.23], [6.82, 7.88, 1.77], [5.91, 5.39, 8.66], [8.4, 0.04, 7.08]], "La": [[4.61, 10.61, 5.63], [9.18, 5.97, 10.87], [9.98, 6.41, 3.55], [2.06, 1.5, 3.07], [10.99, 6.1, 7.65], [6.33, 8.83, 8.61], [7.08, 1.1, 3.24], [7.29, 0.43, 10.58], [10.6, 9.36, 9.19], [1.97, 4.81, 0.02], [10.18, 10.16, 2.63], [1.06, 8.82, 5.54], [9.84, 3.0, 8.37]], "O": [[3.02, 1.17, 0.86], [0.72, 10.94, 4.36], [4.06, 1.6, 7.77], [0.67, 6.52, 5.28], [10.44, 10.57, 7.08], [8.61, 0.64, 1.42], [7.95, 6.79, 4.9], [5.79, 0.2, 1.47], [4.87, 7.03, 9.23], [0.26, 6.29, 1.23], [9.77, 8.68, 4.5], [3.28, 3.97, 3.27], [3.36, 6.58, 6.68], [3.37, 8.71, 4.95], [9.5, 4.56, 6.28], [6.22, 0.13, 7.47], [8.0, 1.64, 8.32], [1.18, 4.35, 6.78], [2.44, 5.34, 8.8], [2.99, 9.08, 0.89], [5.54, 5.28, 4.4], [4.72, 3.92, 8.34], [6.21, 5.82, 1.76], [8.46, 4.16, 4.11], [1.73, 7.42, 10.19], [1.17, 8.39, 2.87], [3.95, 9.19, 7.96], [10.26, 1.64, 10.35], [8.16, 8.99, 6.87], [10.83, 9.02, 0.54], [7.41, 4.2, 7.85], [0.99, 2.5, 4.96], [4.31, 4.46, 0.84], [6.67, 8.8, 0.06], [5.93, 8.64, 5.55], [2.34, 10.85, 6.62], [3.01, 6.63, 1.58], [4.66, 1.36, 4.25], [6.01, 3.12, 2.61], [8.46, 3.62, 0.89], [8.68, 7.26, 1.77], [9.68, 1.98, 3.33], [3.44, 3.71, 5.89], [3.65, 10.41, 2.88], [0.47, 0.63, 1.51], [6.94, 5.34, 10.36], [9.53, 7.31, 9.08], [1.66, 10.8, 9.71], [10.71, 4.72, 9.63], [6.21, 2.54, 10.17], [1.16, 8.14, 7.77], [8.4, 10.2, 9.05], [0.73, 3.07, 1.1], [4.66, 10.72, 10.07], [1.08, 1.98, 7.87], [6.37, 3.01, 5.89], [5.08, 7.6, 2.99], [9.72, 1.84, 6.13], [7.39, 9.29, 3.14], [2.39, 2.83, 9.87], [3.19, 6.32, 4.04], [6.19, 6.27, 6.83], [7.79, 10.86, 5.14], [0.19, 4.44, 3.79]], "Ta": [[7.86, 8.73, 5.01], [10.03, 3.24, 4.75], [4.09, 10.71, 0.9], [4.38, 5.57, 2.45], [1.22, 7.88, 0.89]]}}, "density": {"method": "The volume that VASP's r²SCAN+rVV10 gave after the learned potential's quench.", "known_error": "It was 4% from the measured density (root mean square) in 45 oxide glasses and dense films.", "g_per_cm3": 8.13}, "thermal_conductivity": {"method": "Calculated by the harmonic theory of Allen and Feldman, in r²SCAN+rVV10 without spin, by our plane-wave PAW DFT code. That relaxed the cell's atoms again at its volume, to 0.003 eV/Å, and found its force constants by perturbation theory, at 500 eV and Γ. They were interpolated to 4×4×4 wavevectors, with the long-ranged forces of the Born charges. A mode's diffusivity sums its couplings to the others by the heat flux, and we gave that sum's delta function a Gaussian's standard deviation of 1 meV, which is four spacings of the lower half of the modes. The modes have Bose–Einstein statistics, and the structure is frozen at every temperature. Anharmonicity, the long free paths of sound waves, any electrons' heat and a film's interfaces are left out.", "known_error": "It usually reads low, and it failed its check on films. For about 55 bulk oxide glasses at room temperature, it gave a median 0.8 of the measured value, and 0.65 to 1.1 for eight in ten. About a quarter of those were measured as diffusivities, which we multiplied by our own heat capacities. For 19 oxide and nitride films the median was 0.8 too, but that range was 0.5 to 1.6, and it predicted the changes between one laboratory's films no better than assuming none. In–Zn and In–Ga–Zn oxides read 0.45 to 0.75, and no oxide of Hf or Zr could be checked. Other temperatures are nearly unchecked, and the cold values can be much lower still, as Si₃N₄'s was at 100 K.", "at_300_k_w_per_m_k": 0.777, "along_x_y_and_z_at_300_k_w_per_m_k": [0.733, 0.795, 0.803], "by_temperature_w_per_m_k": {"100 K": 0.419, "150 K": 0.557, "200 K": 0.657, "250 K": 0.728, "300 K": 0.777, "400 K": 0.837, "500 K": 0.87, "600 K": 0.889}}, "dielectric_response": {"method": "Perturbation theory in r²SCAN+rVV10 by our DFT code, on a shifted 2×2×2 mesh, with the ions' part from the harmonic modes at Γ. One soft mode can dominate that part in a cell.", "known_error": "These weren't themselves checked against measurements. In 356 oxide cells both constants were a median 2% above those of a method in VASP, whose static constant erred by about 25% against measured oxides. That one was 1.6 to 1.8 times too high for five of nine films with much La or Zr, and only 0.4 to 0.6 of the four highest measured constants, those of Nb₂O₅, SrTa₂O₆, LaLuO₃ and a bismuth borate.", "electronic_dielectric_constant": 4.38, "static_dielectric_constant": 25.1, "mean_born_charges_e": {"Hf": 4.92, "La": 4.28, "O": -2.55, "Ta": 5.73}}, "run_times": ["r²SCAN+rVV10 relaxation, perturbation theory with a field and Allen–Feldman sums in our DFT code (98 atoms): 771 s on 16 vCPUs (AMD EPYC)."]}